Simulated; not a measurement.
{"formula": "SbSiSe3", "space_group": "R-3", "property": "electric field gradients and quadrupole couplings", "method": {"name": "r²SCAN+rVV10", "program": "dft", "known_error": "In our tests on 74 crystals, 83 quadrupole couplings of various elements lay typically 10% from the measured ones, and within 25% four times in five, though small ones can be far off."}, "notes": ["The gradients are for atoms at rest. Vzz is the tensor's principal value of largest size. A coupling is the size of eQVzz/h, for the isotope's tabulated quadrupole moment Q (Stone, IAEA, INDC(NDS)-0833, 2021).", "Spin–orbit coupling is left out, which can move the gradients at and beside Sb. In our tests it moved some heavy elements' by next to nothing, and Bi's in Bi₂Se₃ by over half.", "The remaining notes are on the crystal's structure and ground state.", "Without spin–orbit coupling, a narrow gap in r²SCAN+rVV10 of a compound of Sb, Te, Hg or Tl can be too wide as well as too narrow."], "structure": {"cell": {"a": 6.701, "c": 20.375}, "sites": [["Sb", "6c", 0, 0, 0.1663], ["Si", "6c", 0, 0, 0.4439], ["Se", "18f", 0.0004, 0.3259, 0.5902]], "relaxed_in": "r²SCAN+rVV10", "starting_structure": "a guess, made by putting other elements into a known structure and scaling its cell"}, "values": {"sites": {"Sb": {"Vzz_1e21_V_per_m2": 3.77, "asymmetry": 0.0, "Vzz_axis": "along c", "isotope": "121Sb", "quadrupole_coupling_size_MHz": 49.6, "highest_NQR_line_MHz": 14.9}, "Si": {"Vzz_1e21_V_per_m2": -3.27, "asymmetry": 0.0}, "Se": {"Vzz_1e21_V_per_m2": 16.4, "asymmetry": 0.34}}}, "ground_state": {"method": "r²SCAN+rVV10", "program": "dft", "energy_above_hull_meV_per_atom": 24, "magnetic_order": "none"}, "notes_on_the_results": {"notes": ["By Löwdin's projections, Sb's p orbital along the axis of Vzz holds 0.78 electrons, and the two across it 0.82 each on average. These counts move charge from anions to cations, so they compare only between sites with like neighbours, and to about 0.03 electron. In our tests an imbalance of under 0.2 electron followed the gradient poorly."]}, "run_times": {"this_property": ["r²SCAN+rVV10 single point with electric field gradients (10 atoms, 196 k-points): 18 s on 4 vCPUs (AMD EPYC).", "r²SCAN+rVV10 single point (10 atoms, 196 k-points): 23 s on 4 vCPUs (AMD EPYC).", "Together these used 2.7 vCPU-minutes."]}}